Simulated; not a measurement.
{"property": "core-level binding energies and their shifts (XPS)", "surface": "Ru(0001), with a quarter layer of O in hcp hollows (2×2)", "species": "H2Se (hydrogen selenide), after a reaction on the surface. It is split into HSe (bonded to the surface's Ru) and H (bonded to the surface's Ru). Within the adsorbate 1 Se–H bond opened.", "structure_from": "r²SCAN+rVV10 in our DFT code relaxed it, after a search with a learned potential. That search was for the whole adsorbate and met this product on the way, so other products may lie lower, and the barrier to it wasn't calculated. In that functional it lies at -2.10 eV from the clean slab and the free adsorbate.", "series": ["Core levels of the products of the adsorption of the hydrides of Ge, As, Se and Br on Ru(0001), with a quarter layer of O in hcp hollows (2×2), changing the element", "Core levels of the products of the adsorption of the hydrides of group 16 on Ru(0001), with a quarter layer of O in hcp hollows (2×2), changing the element", "Core levels of the products of the adsorption of H2Se on the metals, nitrides and oxides that meet in selective deposition, changing the surface", "Core levels of the products of the adsorption of H2Se on Ru(0001), changing how the surface is ended"], "slab": "The slab was cut from the bulk crystal, with 4 atomic layers. The lowest 2 are held at the bulk's places. Here its cell has 64 Ru, 4 O, Se and 2 H in all, on 1.01 nm², which makes 0.99 of the added species per nm².", "definition": "A binding energy is the energy that takes one electron out of that atom's core shell, with the other electrons relaxed and the nuclei held, as in the main line of an X-ray photoelectron spectrum (XPS). It counts from the Fermi level. For a shift from a gas, the clean face's work function is added. A shift is this line less the other, so that a positive one is a higher binding energy. Its initial-state part is the change in the depth of the shell's Kohn–Sham level without a hole, and its final-state part is the rest, which is negative where the hole is better screened. Satellites, multiplets and vibrations are left out.", "method": "Plane-wave PAW DFT in VASP 6.6.1, in r²SCAN, RPBE and PBEsol, all on that one structure, with a cutoff of 450 eV, real-space projectors, Gaussian smearing of 0.15 eV, a shifted 3×3 mesh, and the Coulomb kernel cut off across the vacuum. The PAW files are Ru, O, Se_GW and H. Each energy is the difference of two self-consistent total energies, with and without the hole (ΔSCF). The hole is spherical and has no spin, and the rest of the core is frozen. The runs have no spin. The electron goes to the Fermi level. Our own classical correction, for a charge and its mirror image with the calculated dipole, takes out the repulsion of the hole's periodic images. Charges are Bader's, from critic2, and count the hole's own. They're only a rough guide to a shift, since a hole makes its atom's basin swell, and the border between two atoms of one element moves easily. So a species' gain of Bader electrons overstates what the hole draws from the slab, most of all where its atom is bonded to the surface. A bond here is a distance within about 0.4 Å of the sum of two covalent radii.", "scale": "The calculation gives only differences, so each functional is made to match one measured line of each element, which no shift depends on: Se 3d5/2 at 53.1 eV from the Fermi level in 2H-NbSe₂ (as given by Merentsov et al., 2023); Ru 3d5/2 at 280 eV from the Fermi level in ruthenium (as given by the X-Ray Data Booklet).", "known_errors": "Our lab check was on faces of metals, clean and with atoms or small molecules. r²SCAN missed 19 measured shifts of the substrate's own top atoms by 0.07 eV on average, or 20% of their mean size (RPBE by 0.06 eV and PBEsol by 0.06 eV), and by 0.1 at most, and had the right sign in 15 of the 15 of 0.2 eV or more. It missed 34 binding energies by 0.20 eV on average, or 0.05% (RPBE by 0.26 eV and PBEsol by 0.27 eV), and by 0.7 at most. In a change of those from one species or surface to another it missed by 0.29 eV, or 23% of the changes' mean size. That met our own marks. It had no case like this one, with such a species on this sort of substrate, so these values' errors may be larger. The scale of Se is set in a metallic crystal, and carries over to other materials less well. On such scales r²SCAN's binding energies of gases were off from measurements by -0.1 to +0.1 eV for Sn, -1.2 to -0.3 eV for Ti, -1.1 to -0.3 eV for Cr, +0.3 to +0.4 eV for Fe and +0.2 to +0.9 eV for Co (at most 0.3%), and no other element was tested. A distance between such a line and another element's has that error too, and shifts between like compounds should be surer. On the molecules by which we chose the PAW files, r²SCAN's shifts differed on average from those of all-electron PySCF, whose whole core relaxes, by 0.03 eV for Se (2%; 2 molecules; 0.03 eV in the final-state part alone) and 0.34 eV for Ru (5%; 3 molecules; 0.07 eV in the final-state part alone). In tests on Al, Cu or Ru, a line moved by 0.02 eV on average and 0.07 at most with the holes twice as far apart, at the same coverage (6 holes, in PBEsol); by 0.01 eV on average and 0.02 at most with a finer k-mesh (6 holes, in PBEsol); by 0.04 eV on average and 0.14 at most with a cutoff of 600 eV and exact projectors (6 holes, in r²SCAN). At the top of a tall species the holes' distance moved one by 0.11 eV. No thicker slab of a metal was tested. No shift of a surface species from a free molecule was checked against measurements, and such a one also has the error of the face's vacuum level. The lines are for this coverage, and include the field of the species in the other cells. In three PBEsol tests outside metals, a quarter of the coverage moved a line by 0.14 to 0.37 eV, or 14 to 27% of the species' change to the vacuum level. A line also depends on its structure: bonds 0.02 Å shorter moved one molecule's Hf 4f by 0.22 eV.", "substrate": {"about": "Its own lines are of a hole in a supercell of 96 atoms of the bulk crystal, at the slab's calculated lattice. The scales' crystals have lattices of their own, so even a pure metal's line can differ a little from the one that sets its scale.", "binding_energy_eV": {"Ru 3d5/2": {"r²SCAN": 279.99, "RPBE": 280.0, "PBEsol": 279.99}}, "clean_face's_work_function_eV": {"r²SCAN": 5.21, "RPBE": 5.02, "PBEsol": 5.3}, "work_function_with_the_species_in_r²SCAN_eV": 4.99}, "lines": [{"line": "Se 3d5/2", "atom": "Se1", "which_is": "Se in HSe, bonded to H, and to 3 Ru of the surface", "atoms_like_it_with_itself": 1, "bond_lengths_ang": {"H": [1.48], "surface Ru": [2.51, 2.53, 2.95]}, "height_over_the_clean_face's_outermost_heavy_atom_ang": 1.0, "binding_energy_eV": {"r²SCAN": 54.62, "RPBE": 54.54, "PBEsol": 54.49}, "shifts": [{"from": "free H2Se's Se bonded to 2 H", "eV": {"r²SCAN": -2.64, "RPBE": -2.71, "PBEsol": -2.42}, "initial-state_part_in_r²SCAN_eV": 1.3, "final-state_part_in_r²SCAN_eV": -3.94}], "in_r²SCAN": {"bader_charge_without_and_with_the_hole_e": [-0.01, -0.05], "species'_gain_of_bader_electrons_with_the_hole": 0.8, "correction_for_the_hole's_images_already_included_eV": -0.01}}, {"line": "Ru 3d5/2", "atom": "Ru2", "which_is": "surface Ru bonded to H and 9 Ru, and to Se of the species", "atoms_like_it_with_itself": 1, "bond_lengths_ang": {"H": [1.83], "Ru": "2.61 to 2.76", "species Se": [2.51]}, "height_over_the_clean_face's_outermost_heavy_atom_ang": -1.1, "binding_energy_eV": {"r²SCAN": 279.65, "RPBE": 279.68, "PBEsol": 279.68}, "shifts": [{"from": "the substrate's own line", "eV": {"r²SCAN": -0.35, "RPBE": -0.32, "PBEsol": -0.32}, "initial-state_part_in_r²SCAN_eV": -0.32, "final-state_part_in_r²SCAN_eV": -0.03}], "in_r²SCAN": {"bader_charge_without_and_with_the_hole_e": [0.08, -0.23], "correction_for_the_hole's_images_already_included_eV": 0.0}}, {"line": "Ru 3d5/2", "atom": "Ru3", "which_is": "surface Ru bonded to H, O and 9 Ru", "atoms_like_it_with_itself": 2, "bond_lengths_ang": {"H": [1.85], "O": [2.01], "Ru": "2.55 to 2.85"}, "height_over_the_clean_face's_outermost_heavy_atom_ang": -1.1, "binding_energy_eV": {"r²SCAN": 280.06, "RPBE": 280.05, "PBEsol": 280.04}, "shifts": [{"from": "the substrate's own line", "eV": {"r²SCAN": 0.07, "RPBE": 0.05, "PBEsol": 0.04}, "initial-state_part_in_r²SCAN_eV": 0.13, "final-state_part_in_r²SCAN_eV": -0.06}], "in_r²SCAN": {"bader_charge_without_and_with_the_hole_e": [0.27, -0.05], "correction_for_the_hole's_images_already_included_eV": 0.0}}, {"line": "Ru 3d5/2", "atom": "Ru4", "which_is": "surface Ru bonded to O and 9 Ru, and to Se of the species", "atoms_like_it_with_itself": 2, "bond_lengths_ang": {"O": [2.04], "Ru": "2.55 to 2.87", "species Se": [2.95]}, "height_over_the_clean_face's_outermost_heavy_atom_ang": -1.1, "binding_energy_eV": {"r²SCAN": 280.02, "RPBE": 280.01, "PBEsol": 280.02}, "shifts": [{"from": "the substrate's own line", "eV": {"r²SCAN": 0.03, "RPBE": 0.02, "PBEsol": 0.03}, "initial-state_part_in_r²SCAN_eV": 0.11, "final-state_part_in_r²SCAN_eV": -0.08}], "in_r²SCAN": {"bader_charge_without_and_with_the_hole_e": [0.24, -0.07], "correction_for_the_hole's_images_already_included_eV": 0.0}}], "agreement_of_the_functionals": {"shifts_whose_sign_they_agree_on": 2, "shifts_whose_sign_they_disagree_on": 0, "other_shifts_within_0.1_eV_of_zero_in_one_or_more": 2, "their_mean_span": "0.09 eV, or 11% of the shifts' mean size"}, "clean_face's_top_atoms'_binding_energies_in_r²SCAN_eV": ["Ru bonded to O and 9 Ru, 1.1 Å deep: 280.10", "Ru bonded to 9 Ru, 1.2 Å deep: 279.49", "Ru bonded to 12 Ru, 3.2 Å deep: 280.20"], "structure": {"about": "In Å, with z along the outward normal. The atoms with lines are numbered, and the rest of the species and the slab's nearest atoms follow.", "cell_ang": [[10.788, 0.0, 0.0], [-5.394, 9.343, 0.0], [0.0, 0.0, 19.0]], "atoms": ["Se1 0.00 0.00 0.00", "Ru2 -1.23 -0.34 -2.16", "Ru3 -3.99 -0.27 -2.14", "Ru4 0.17 2.00 -2.16", "H -0.28 1.43 0.28", "H -2.57 0.40 -1.16", "O -3.98 -1.94 -1.01", "O -1.28 2.87 -1.03", "Ru 1.44 -0.25 -2.06", "Ru 2.72 1.97 -2.18", "Ru -5.24 1.96 -2.18", "Ru 1.44 2.75 -4.26", "Ru -5.27 0.45 -4.27", "Ru 0.12 0.44 -4.25", "Ru -2.70 1.99 -2.15", "Ru -1.26 -1.92 -4.25", "Ru -2.64 0.46 -4.25", "Ru 1.44 4.34 -2.27", "Ru -6.66 -0.33 -2.27", "Ru -1.25 2.77 -4.30", "Ru -3.95 -1.89 -4.31", "Ru -2.53 -2.72 -2.17", "Ru 0.01 -2.74 -2.18", "O 1.49 -2.05 -1.04", "Ru -5.38 -2.72 -2.18", "Ru -1.26 4.45 -2.19"]}, "run_times": ["the ground state of a slab in VASP, in PBEsol and then RPBE and then r²SCAN (71 atoms): 1,671 s on 16 vCPUs (AMD EPYC).", "a core hole of a slab in VASP, in PBEsol and then RPBE and then r²SCAN, 4 runs (71 atoms): 1,174 to 1,826 s each on 16 vCPUs (AMD EPYC)."]}